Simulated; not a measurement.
{"formula": "Sc3TiAl8", "space_group": "R3m", "property": "plasma frequency and Fermi velocity", "method": {"name": "r²SCAN", "program": "The DFT code and BoltzTraP2 26.3.1", "known_error": "In our tests on 28 metals, its plasma frequencies missed the measured ones by 13% in the median and were mostly too high, most of all in the magnets Fe and FeSn, at 1.7 and 2.6 times the measured."}, "notes": ["BoltzTraP2 interpolated the bands from 728 irreducible k-points. The sums over the Fermi surface are at 300 K, without spin–orbit coupling. The plasma frequency is Drude's, unscreened. All electrons are taken to have one mean free path λ, which isn't calculated. Correlations that make electrons heavier are left out.", "These are the figures of the magnetic order that is given, and can change much with that order."], "caution": "The crystal's structure or ground state is in some doubt; see the notes after the results.", "values": {"plasma_frequency_eV": 3.07, "rms_fermi_velocity_1e5_m_per_s": 3.9, "resistivity_times_mean_free_path_1e-16_ohm_m2": 21.6, "lowest_plasma_frequency_eV": 2.64, "highest_plasma_frequency_eV": 3.26, "resistivity_times_mean_free_path_along_best_axis_1e-16_ohm_m2": 19.2, "resistivity_times_mean_free_path_along_worst_axis_1e-16_ohm_m2": 28.9, "spin_polarisation_of_current_percent": -24}, "structure": {"cell": {"a": 5.287, "c": 25.936}, "sites": [["Sc", "3a", 0, 0, 0], ["Sc", "3a", 0, 0, 0.1259], ["Sc", "3a", 0, 0, 0.5025], ["Ti", "3a", 0, 0, 0.6259], ["Al", "3a", 0, 0, 0.3134], ["Al", "3a", 0, 0, 0.8135], ["Al", "9b", 0.1664, 0.8336, 0.898], ["Al", "9b", 0.1672, 0.8328, 0.3956]], "relaxed_in": "r²SCAN", "starting_structure": "a calculated one from the Alexandria database"}, "ground_state": {"method": "r²SCAN", "program": "dft", "energy_above_hull_meV_per_atom": 30, "magnetic_order": "ferromagnetic", "kind_of_order_is_decided_in_this_method": false}, "notes_on_the_results": {"notes": ["The plasma frequency is 3.26 eV in the ab plane and 2.64 along c, with a root mean square of 3.07.", "The resistivity times λ is 19.2 × 10⁻¹⁶ Ω m² in the ab plane and 28.9 along c, with a harmonic mean of 21.6.", "The mean plasma frequency is 1.89 eV for the majority spin and 2.42 eV for the minority spin, which add in squares. In these sums the two spins have 0.17 and 0.24 states per eV and atom, with root-mean-square velocities of 3.68 and 4.05 × 10⁵ m/s. With one relaxation time, the current's spin polarisation is 24%, in favour of the minority spin.", "The remaining notes are on the crystal's structure and ground state.", "The magnetic order is undecided, since the lowest states are too close to rank with confidence. DFT often gives a metal weak moments that the real one lacks, so this one's may not be real."]}, "run_times": {"this_property": ["r²SCAN single point with band energies, 7 runs (12 atoms, 512 k-points, spin-polarised): from 27 s (bands at 48 k-points) to 59 s (bands at 728 k-points) on 16 vCPUs (AMD EPYC), summing to 4.6 min.", "BoltzTraP2, band interpolation and Boltzmann transport, 4 runs (12 atoms, 15 bands): from 5 s (48 irreducible k-points) to 11 s (728 irreducible k-points) on 4 vCPUs (AMD EPYC), summing to 29 s.", "Together these used 76 vCPU-minutes."]}}